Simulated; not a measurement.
{"formula": "Ca3SnO", "space_group": "Pm-3m", "property": "vacancy", "of": {"defect": "Ca vacancy", "charge": 0}, "method": {"name": "r²SCAN supercell, relaxed in a fixed cell", "program": "dft", "known_error": "In 25 pure metals the vacancy's energy was 0.3 eV from the measured one on average and up to 1.1 eV off, and five vacancies other than O's in compounds with a gap were 0.2 to 1.1 eV too low; no alloy or metallic compound was checked, and of magnetic compounds only two oxides, whose O vacancies were 0.3 and 0.9 eV too high."}, "notes": ["Only the neutral defect was calculated, though in a crystal with a gap a charged one may cost less.", "The values leave out spin–orbit coupling.", "The remaining notes are on the crystal's structure and ground state.", "With spin–orbit coupling a gap in r²SCAN is usually too narrow, so it needn't be nearer the real one than the gap without."], "caution": "The crystal's structure or ground state is in some doubt; see the notes after the results.", "values": {"formation_energy_with_its_atom_put_in_its_element_eV": null, "element_as": null, "change_of_net_moment_muB": null}, "structure": {"cell": {"a": 4.817}, "sites": [["Ca", "3c", 0, 0.5, 0.5], ["Sn", "1a", 0, 0, 0], ["O", "1b", 0.5, 0.5, 0.5]], "relaxed_in": "r²SCAN", "starting_structure": "a measured one from the Crystallography Open Database"}, "ground_state": {"method": "r²SCAN", "program": "dft", "energy_above_hull_meV_per_atom": 0, "magnetic_order": "none"}, "notes_on_the_results": {"notes": ["Its energy isn't settled. The electrons or holes that it frees crowd the bands of so small a supercell, which can make its energy far too high. In a supercell of 60 atoms that repeats every 11.8 Å, the calculation gave 1.53 eV for the vacancy, against fcc Ca (space group Fm-3m). That is after 0.81 eV was taken off, by an estimate, for electrons or holes that crowd the bands. A lone vacancy's energy in this crystal may be very different, so nothing here counts as a value. A learned potential (PET-OMat) gave DFT its first guess.", "The remaining notes are on the crystal's structure and ground state.", "In r²SCAN, a gap as narrow as this crystal's is often half the real one, or less."]}, "run_times": {"this_property": ["The learned potential PET-OMat, relaxations of a supercell with a vacancy (59 atoms, 1 defect position): 24 s on 16 vCPUs (Intel Xeon).", "r²SCAN relaxation in a fixed cell, 2 runs (8 k-points): 65 s (60 atoms, 4 steps) and 83 s (59 atoms, 5 steps) on 16 vCPUs (AMD EPYC).", "r²SCAN single point, 4 runs (59 atoms): from 16 s (8 k-points) to 99 s (8 k-points, spin-polarised) on 16 vCPUs, summing to 3.7 min.", "r²SCAN single point, 2 runs (5 atoms): 4 s (432 k-points) and 4 s (96 k-points) on 4 vCPUs (Intel Xeon).", "Together these used 1.8 vCPU-hours.", "Its runs, timed or not, include those on the perfect crystal, but not any shared ones behind its element's energy."]}}